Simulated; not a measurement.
{"formula": "Pd2Zn2In", "space_group": "P4/mbm", "property": "optical response and colour of a metal", "method": {"name": "r²SCAN", "program": "dft", "known_error": "In our tests on 21 metals, its reflectance near 633 nm missed the measured one by 4 percentage points in the median, but by 19 to 28 in copper, TiN and AuAl₂, and in an earlier test by 38 in VN."}, "notes": ["The spectrum is that of independent particles, without local fields or spin–orbit coupling. The free electrons' damping isn't calculated, but taken as 0.1 eV. The transitions between bands are smeared by 0.1 eV, and their lifetimes, which would smooth peaks and dips, are left out.", "A reflectance is a flat surface's at normal incidence, and the colour is that of its mirror reflection in daylight. They and ε are means over polarisations. The film is free-standing and has that mean ε, and the sunlight is AM1.5G. The sphere is far smaller than the wavelength, and a value for a range is a mean over photon energy.", "The lowest plasmon is taken as the first energy at which ε₁ rises through zero with an ε₂ under 2, or under 5 if that zero is sharp. The strongest peak of energy loss can lie far higher. Over 8 eV ε₁ often grazes zero, so the plasmon can be many eV wide, and another zero could have counted. Its energy hasn't been tested against measurement."], "structure": {"cell": {"a": 7.247, "c": 2.976}, "sites": [["Pd", "4g", 0.1701, 0.6701, 0], ["Zn", "4h", 0.3754, 0.8754, 0.5], ["In", "2b", 0, 0, 0.5]], "relaxed_in": "r²SCAN", "starting_structure": "a calculated one from the Alexandria database"}, "values": {"unscreened_plasma_energy_of_free_electrons_eV": 6.15, "least_unscreened_plasma_energy_over_polarisations_eV": 5.46, "polarisation_of_plasmon_and_onset": "across c", "lowest_plasmon_eV": 13.1, "interband_onset_eV": null, "reflectance_percent": {"450 nm": 51, "550 nm": 55, "633 nm": 63, "650 nm": 65}, "permittivity_at_633_nm": {"ε1": -9.5, "ε2": 13}, "interband_ε2": {"0.5 eV": 64, "0.75 eV": 21, "1 eV": 17, "1.25 eV": 29, "1.5 eV": 27, "2 eV": 12, "3 eV": 9.8, "5 eV": 7.2}, "plasmonic_quality_−ε1/ε2_at_633_nm": 0.74, "colour_CIELAB": {"L*": 80, "a*": 2, "b*": 5, "C*": 6}, "sunlight_absorbed_by_an_opaque_piece_percent": 35, "daylight_through_a_10_nm_film_percent": 32, "width_of_hyperbolic_range_eV": 0.0, "absorption_of_a_small_sphere_in_water_um2_per_um3": {"400 to 700 nm": 20, "700 to 1350 nm": 5.1}, "mean_interband_ε2_from_800_to_2500_nm": 27}, "ground_state": {"method": "r²SCAN", "program": "dft", "energy_above_hull_meV_per_atom": 90, "magnetic_order": "none"}, "notes_on_the_results": {"notes": ["The free electrons' plasma energy is 6.15 eV (6.5 across c and 5.5 along c). The plasmon is given for light polarised across c, where the crystal conducts best. With the transitions between bands, the lowest plasmon lies at 13.10 eV, where that polarisation's ε₁ rises through zero and ε₂, with the free electrons' part, is 1.2.", "Up to 8 eV, the mean ε₂ of the transitions between bands has a local peak of 29 at 1.4 eV. For light polarised across c, the ε₂ of the transitions between bands is already over 1 at 0.3 eV, the lowest energy that is looked at, so no onset is given. A clear window, in which it stays under 1 just above the plasmon, is looked for only where the plasmon lies under 5 eV.", "At 633 nm, by axis, ε is −13 + 15i across c and −2.7 + 9.3i along c. Depending on the polarisation, it reflects 70% across c and 48% along c, a contrast of 22 points.", "The absorption of a small sphere of it in water has no strong, clear peak between 0.5 and 5 eV, but rises to 66 μm² per μm³ by 5 eV. The sphere's plasmon needs ε₁ near −3.5 and a small ε₂.", "From 2.13 eV to 4.18 eV, ε₁ is negative for one polarisation and positive for another. But to count as hyperbolic it has to be larger in size than ε₂ in both, and no such range is 0.05 eV wide. Within that stretch it comes nearest at 2.64 eV, where ε is −7.1 + 11i across c and 4.7 + 7.4i along c."]}, "run_times": {"this_property": ["r²SCAN single point with independent-particle optics (10 atoms, 400 k-points, 200-point k-mesh for the optics, 143 bands, k·p interpolation between the k-points): 1.9 min on 4 vCPUs (Intel Xeon)."]}}